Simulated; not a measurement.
{"formula": "LiPuBr4", "space_group": "P2/m", "property": "refractive index and optical absorption", "method": {"name": "r²SCAN+rVV10 by independent particles, moved to HSE06's gap, without excitons, local fields, phonons or spin–orbit coupling", "program": "dft", "known_error": "We have no test on magnets, and in our tests on 54 other crystals with direct gaps over 1.2 eV, it missed the refractive index measured below the gap by 3% on average."}, "notes": ["Spin–orbit coupling, which is left out, splits a partly filled f shell, and may change the gap and this spectrum markedly.", "The onsets share the error of HSE06's gap. We have no test on such magnets, and in our tests on four magnetic dioxides of actinides HSE06 missed the measured gap by 0.3 eV on average.", "The remaining notes are on the crystal's structure and ground state.", "A partly filled 5f shell has several states in r²SCAN, and a calculation can end in one that is up to 0.1 eV per atom above the lowest, with another gap and another ranking of the magnetic orders.", "r²SCAN puts the filled 5f levels of plutonium too high and the empty ones too low, so the real gap may be much wider than r²SCAN's, as it was by 1.5 to 2 eV in our tests of three dioxides.", "With spin–orbit coupling a gap in r²SCAN+rVV10 is usually too narrow, so it needn't be nearer the real one than the gap without.", "r²SCAN+rVV10 can choose the wrong magnetic order, or give one to a crystal that really has none."], "caution": "Some of these results are doubtful; see the notes after them.", "structure": {"cell": {"a": 6.244, "b": 4.226, "c": 6.906, "beta": 92.13}, "sites": [["Li", "1a", 0, 0, 0], ["Pu", "1f", 0, 0.5, 0.5], ["Br", "2m", 0.2568, 0, 0.6785], ["Br", "2n", 0.2403, 0.5, 0.1632]], "relaxed_in": "r²SCAN+rVV10", "starting_structure": "a calculated one from the Alexandria database"}, "values": {"refractive_index_at_long_wavelengths": 1.81, "electronic_permittivity": 3.28, "refractive_index_at_589_nm": 1.84, "refractive_index_at_589_nm_by_polarisation": {"at 22° from a": 1.79, "along b": 1.86, "at 20° from c": 1.87}, "birefringence_at_long_wavelengths": 0.075, "birefringence_at_589_nm": 0.083, "abbe_number": 38, "onset_of_direct_absorption_at_1_per_μm_eV": 3.66, "onset_above_band_gap_eV": 0.29, "onset_of_direct_absorption_at_10_per_μm_eV": 5.28, "direct_absorption_at_589_nm_per_μm": 0, "efficiency_of_an_ideal_solar_cell_0.5_μm_thick_by_direct_absorption_percent": 0.3}, "ground_state": {"method": "r²SCAN+rVV10", "program": "dft", "energy_above_hull_meV_per_atom": 51, "magnetic_order": "antiferromagnetic"}, "notes_on_the_results": {"notes": ["Every transition is moved up by 2.34 eV, which makes the least direct gap 3.40 eV, as in HSE06. The band gap in HSE06 is 3.37 eV, and without phonons nothing is absorbed between the two.", "The transition across r²SCAN+rVV10's least direct gap is forbidden or nearly so: its Kane energy 2|p|²/m is under 0.01 eV. No transition at that point up to 3.0 eV higher has a mean Kane energy of 1 eV.", "Some polarisation reaches 1 per μm at 3.64 eV, and each has done so by 4.12 eV. But they don't all reach it at once until 5.04 eV.", "Up to 10 eV, the mean ε₂, smoothed by 0.1 eV, has peaks of 2.2 at 6.3 eV, 3.4 at 8.0 eV and 3.9 at 9.0 eV.", "The shift exceeds the gap that it corrects, so the strength of the absorption near the edge is uncertain. Where that absorption is strong, the index is uncertain too, even at long wavelengths. In a magnet one shift for all transitions is crude, and those within an ion's own shell, which colour many such crystals, are missing. Local fields would lower the index and the absorption most for light polarised perpendicular to its layers. In our tests on four layered semiconductors, that index less the one within the layers was 0.2 to 0.6 too high, so a large birefringence may be half the real one, and a small one many times too small or of the wrong sign. With Pu, spin–orbit coupling could lower the edge by anything from almost nothing to about 1.2 eV, and no value from this spectrum is corrected for that. If p, d or f levels of Pu form a band edge, spin–orbit coupling mixes them, which can brighten a weak or forbidden transition, though not one that parity forbids, and can shrink the spread between polarisations. r²SCAN+rVV10 misplaces the f levels of Pu, so the transitions from or to them are unreliable.", "The remaining notes are on the crystal's structure and ground state.", "The ground state's moments on plutonium are the spins alone, without the orbital moments that spin–orbit coupling brings. The real moments on plutonium, and their order, may be quite different, or they may vanish."]}, "run_times": {"this_property": ["HSE06 single point with band energies, 2 runs (12 atoms, 3×3×3 k-mesh, bands at 5 k-points, spin-polarised): 4.7 to 26 min each on 16 vCPUs (Intel Xeon).", "PBEsol+U single point, 2 runs (12 atoms, 9 k-points, spin-polarised): 16 to 18 s each on 4 vCPUs (Intel Xeon).", "PBEsol+U search for the lowest filling of the orbitals (12 atoms, 9 k-points, spin-polarised, light settings): 70 s on 4 vCPUs (Intel Xeon).", "r²SCAN+rVV10 single point with independent-particle optics, 2 runs (12 atoms, 120 k-points, spin-polarised): 63 s (1 k-point for the optics, 44 empty bands) and 13 min (88 empty bands, k·p interpolation between the k-points) on 16 vCPUs (Intel Xeon).", "Together these used 12 vCPU-hours."]}}